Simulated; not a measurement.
{"film": "CoSi", "face": "CoSi(100)", "precursor": "CoCl2", "co_reactants": ["SiH3N(CH3)2"], "about": "A calculated cycle of thermal atomic layer deposition (ALD), in growth on one face of the film itself, so it says nothing of nucleation on another material. Its values are calculated, and use a measurement only where they say so. The precursor and the process may never have been tried, and volatility wasn't calculated. * marks an adsorbed species, (g) a gas and (s) a solid. Formulas show which atoms are joined, and no multiple bonds.", "caveat": "In rev-vdW-DF2's tests of this slab with Cl, CO and an adatom, a finer k-mesh than the energies' moved an energy of adsorption by up to 0.008 eV (0.5%), a wider cell (where the site was the same) by 0.005 eV (0.3%), and more held layers by 0.01 eV (0.7%), where the percentages are of those energies' mean size. The clean slab has no moment in rev-vdW-DF2, but r²SCAN+rVV10 has a magnetic state that is 20 meV an atom lower, which isn't used.", "series": ["Thermal ALD on CoSi(100) with SiH3N(CH3)2, in which the metal's precursor changes", "Thermal ALD on CoSi(100) from CoCl2, in which the co-reactant changes", "Thermal ALD from CoCl2 and SiH3N(CH3)2, in which the film or its face changes"], "conditions": "CoCl2 at 10 Pa for 2 s, then SiH3N(CH3)2 at 100 Pa for 10 s, each followed by 5 s in vacuum. Single CoCl2 units are in equilibrium with larger molecules, which are taken to land as such units with no barrier.", "method": {"slab": "The slab was cut from the crystal at rev-vdW-DF2's lattice (a = 4.419 Å), and is 7.5 Å thick, with its lowest 50% of atoms held and Co and Si outermost. In rev-vdW-DF2 it had the lowest surface energy, by only 1 to 3%, of 29 endings of 6 low-index faces that aren't polar, each in its smallest cell, at chemical potentials midway between those of the film's equilibria with its two neighbouring solids.", "dft": "Plane-wave PAW DFT in our DFT code. Each adsorbed fragment and each step was calculated alone on a slab about 11 to 14 Å wide. Learned potentials proposed poses and paths, and rev-vdW-DF2 gave the structures and the adsorbates' harmonic vibrations. r²SCAN+rVV10, optB88-vdW and RPBE are single points on those. optB88-vdW is close kin to rev-vdW-DF2, so their agreement shows little. RPBE has no dispersion, and can leave a molecule unbound on those structures, which acts as a false barrier to its landing, so its kinetics means little for bulky precursors. r²SCAN+rVV10 would make this slab a magnet, so for states with a moment it ran without spin, and rev-vdW-DF2's change with spin was added. ", "network": "The steps were listed by rule: the loss of each ligand, the scissions of small fragments, chosen transfers of H and of ligands, and the ways to volatile products. A step outside that list may be faster. A metal complex or silane that any of our cycles doses is taken only in the pose in which it lands, even where a step makes it on the face. Some have a form that is lower by 0.2 to about 2 eV, so such a step can be far too slow. A larger ligand breaks down only by the one or two routes that a rough search with the learned potential PET-MAD found easiest, and takes H in one order. That choice matters: for one Ru precursor, adding other cycles' carbon fragments cut the growth 7 to 600 times, and the precursor's own deposition thousands of times.", "rates": "Harmonic transition-state theory, on the adsorbates' own modes less a saddle's lowest, with those under 50 cm⁻¹ raised to that, and ideal gases with their full entropy. There's no tunnelling, and equivalent paths count once. Diffusion and a molecule's landing in its adsorbed state are assumed to have no barrier. An atom joins or leaves a solid, with no barrier, as a bare adatom. On a flat face a lone one usually lies well above the solid, so the last ligand may leave more easily at a real step or island. A metal atom can also do so with one of the face's O, as at a kink, and in a further run with one halogen. Either can give etching, which may or may not be real. Where DFT's layers of a compound film's own elements, or of Al or Zn, gather into islands, atoms also pass straight between those and the solids, which can speed etching as well as growth, though a step's values are a lone adatom's. Other atoms first have to leave theirs.", "simulation": "Our own mean-field rate equations, with 15 sites a nm² and nothing fitted to measurements, ran from the clean face for up to 100 cycles. Residues can go on building up for thousands, so even a growth that isn't marked as still changing may later fall, or stop. By-products never return, one with a metal, Si or B but no C or H leaves no faster than its vapour pressure in that functional allows (where it isn't also a reactant, and the calculated solids and 100 Pa of O2 can make it up; RPBE's is often many powers of ten above the others', and can give false etching), and the face keeps its structure. In a cycle, residues stay on top and block the face, and a solid that their chemical potentials favour is only noted. The precursor was also run by itself, on the steps that all its cycles on this face share, and once more with its metal's carbides, nitrides, oxides and phosphides free to grow and one atomic layer of the film within reach. Any carbon of its own can also become graphite, with no barrier, in a third such run, and in no other. In those three its own O, and its N except on a nitride, are crowded as its other fragments are. No other solid has a surface of its own, so the model can miss the growth of an oxide that ends a real window. The cycles ended sooner only where they repeated exactly, or were very slow to integrate. Any others are marked as still changing if their deposit varied by over 5% plus 0.005 atoms a nm² in the last 30, unless they swing. A swing's mean can depend on the time steps. The metal and each calculated compound of the film's two elements can grow, with no barrier to nucleation or to mixing, though a bare metal atom reaches a compound only through its pure solid, and one atomic layer of the earlier film can react in each cycle, or in the whole of a reactant's run by itself. Many windows rest on that depth. Si or B that nothing takes up stays adsorbed, so its dose limits itself by assumption. Bare foreign adatoms that are under 1e-20 a site name no solid, unless the face also holds islands of them, or bare carbon chains.", "crowding": "A fragment's binding weakens as in DFT's layers of it, or of one with the same two or more atoms other than H, and steeply beyond the densest, which a small cell can make too sharp for a large ligand. Any other, and NH3, is raised by the layer's spreading pressure times its van der Waals footprint, and if it's volatile by at most its binding. Any attraction in DFT's layers is left out, unless single atoms gather into islands. A gas with a calculated vapour pressure counts as volatile above 1e-4 Pa, a sharp switch that can itself start or stop the growth. Only this cycle's own layers lend their curves, so another cycle on this face may crowd the same fragment differently. A molecule that may lie on top of the layer takes almost no room, so one that evaporates slowly can pile up past a layer. A metal complex's saddle is raised as its reactants are, and any other by the mean of its two sides. There are no hydrogen bonds between unlike species, so NH3 and H2O are hindered too much. In 5678 of our rev-vdW-DF2 calculations of a fragment or a saddle in a layer of another, made after this rule was chosen, the mean rise was 0.52 eV, and 0.80 eV by this rule, whose mean error was 0.50 eV (77% of the rises' mean size). 40% of those layers were of O, CO, Cl or F, and 75% on pure metals. A full layer can jam, since a step's products need their whole size in it, which can give a false lack of growth. Growth can be very sensitive to those sizes: making one residue 7% smaller cut one cycle's a hundredfold, and giving fragments that differ only in H their own sizes, in place of one, moved some onsets by over 200 K, in several functionals alike. The model also assumes that H crowds only H, that bare metal atoms crowd only each other, that a co-reactant's own O, N, halogen, Si, B, Al or Zn species crowd only each other (but for O beside a halide or oxide precursor), and that all the rest crowd each other. In DFT's layers those groups do crowd each other. The assumption stands in for a real layer's defects and for reactions on top of it, so the groups' amounts can add up to more than a real face holds. One further run has a single group. Where a layer was calculated in two cells, and its lone fragment binds more strongly in the wider one than in the narrower, that gain is left out, as is any smaller repulsion."}, "checks_against_measurements": ["This model missed our pass mark against published processes (70% of each outcome right, and temperatures within 50 K, better than guessing their median and 75% in order). So did an earlier version, whose cases guided its changes. It ran at its own doses, on flat faces, and is fitted to no case, but wasn't built blind to any. Growth counted, self-limited or not, at any temperature that the paper tried, unless one foreign solid stayed favoured. The figures are rev-vdW-DF2's. Its new cases are too few for a pass. Of 6 processes that grew the metal, it grew it in 3, but all of those are just old cases with one more dose. In 6 that grew an oxide or a nitride, it grew no metal, but nothing else either. For 7 precursors, its temperatures of decomposition were a mean 219 K from the published ones (42% of the absolute temperature; +162 K with its sign), or 120 K (23%; +40 K) if their carbon can become graphite, against 85 K for guessing their median. Many of the published ones are only upper bounds, and one is disputed. On the old cases, which are no test of the changes, it grew the metal in 19 of the 24 that did (RPBE in 4, and rev-vdW-DF2 in 2 if every adsorbate crowds every other), and wrongly in 3 of the 11 that didn't. It was off by 78 K (16%; +58 K) in 18 lowest reported temperatures of growth, against 47 K for guessing, and by 267 K (50%; +255 K) in 8 of decomposition, or 126 K (24%; +37 K) with graphite, against 86 K. Temperatures outside 50 to 650 °C count as those ends, and without graphite 9 of the 15 precursors didn't decompose below 650 °C. Most of the processes that grew the metal burn the ligands of Ru, Rh or Ir, and none confirms the model's growth from a chloride, or of a silicide or an aluminide.", "Against the tabulated enthalpies of 26 whole reactions of 12 precursors (halides, carbonyls and RuO₄), for each molecule of precursor, the mean absolute error was 1.57 eV (47% of the mean size) in rev-vdW-DF2, 1.59 (47%) in r²SCAN+rVV10, 1.94 (57%) in optB88-vdW and 1.76 (52%) in RPBE. Every one was too far uphill in every method, so the methods' spread doesn't show this error. VASP repeated three of them in all but RPBE, and was a further 0.05 to 0.36 eV uphill (2% to 13% of the error). In rev-vdW-DF2, 93 differences between them of over 0.3 eV (5.1 on average) were 15% off, and 95% had the right sign. So rev-vdW-DF2 missed our pass mark (0.5 eV and 15%). For 3 that burn two precursors' ligands, the mean absolute error was 5.53 eV (8.9% of the mean size) in rev-vdW-DF2, 4.46 (7.1%) in r²SCAN+rVV10, 5.67 (9.1%) in optB88-vdW and 4.88 (7.8%) in RPBE. So rev-vdW-DF2 missed our pass mark (the same).", "Against 15 barriers of small molecules on Ru, Rh, Ir and NiAl, derived from measurements (three are those of functionals that match molecular beams, one of them RPBE), the mean absolute error was 0.41 eV (46% of the mean size) in rev-vdW-DF2, 0.50 (55%) in r²SCAN+rVV10, 0.35 (39%) in optB88-vdW and 0.16 (18%) in RPBE. On average rev-vdW-DF2 put the 7 from the gas 0.56 eV (77%) too low, the 5 splittings on the surface 0.29 eV (31%) too low and the 3 recombinations 0.28 eV (22%) too high. In rev-vdW-DF2, 29 differences between them of over 0.2 eV (0.87 on average) were 58% off, and 86% had the right sign. So rev-vdW-DF2 missed our pass mark (0.2 eV and 25%, with differences under 50% off and 85% right in sign). RPBE met it. Trends between faces are barely tested. No measured case had a halogen, a precursor or a large ligand, or was on Mo or a silicide.", "Against 9 binding energies of H, O and small molecules on Ru, Rh and Ir, derived from measurements, the mean absolute error was 0.33 eV (29% of the mean size) in rev-vdW-DF2, 0.49 (43%) in r²SCAN+rVV10, 0.33 (29%) in optB88-vdW and 0.29 (25%) in RPBE. In rev-vdW-DF2, all of them were too strong. RPBE's error is mostly that of NH₃ and two alkanes, which it binds too weakly or not at all. In rev-vdW-DF2, 7 differences between them of over 0.2 eV (0.61 on average) were 25% off, and 100% had the right sign. So rev-vdW-DF2 missed our pass mark (0.2 eV and 25%, with differences under 50% off and 85% right in sign). Trends between faces are barely tested. No measured case had a halogen, a precursor or a large ligand, or was on Mo or a compound."], "this_network": {"fragments": 70, "steps": {"with a saddle": 110, "with no saddle on their lowest proposed path": 1, "with an estimated top": 1, "dropped, since a fragment of theirs falls apart by itself": 1}, "layers": 17}, "how_steps_are_given": "Each functional's list is the reaction energy and the barrier (electronic, in eV), and log10 of the rate constant per second at 200, 300 and 400 °C. All are for the bare face, and count from reactants that lie apart, so crowding changes them. A rate is the constant times each reactant's coverage, and a landing's is for one site at its dose's pressure. The bonds and the prefactor are rev-vdW-DF2's, and the prefactor goes with the electronic barrier at 300 °C. The lists of fastest steps rank only scissions, chosen transfers and desorption, and not additions or most other reverse steps, which may be faster.", "cycle": {"simulation": "rev-vdW-DF2's at 250 °C", "outcome": "self-limited growth, off the film's composition, with solid C favoured; a dose converts or removes nearly all of the main solid within reach, so the amounts may depend on that assumed depth", "its last cycle's balance for each Co atom, to two figures, without traces but with side reactions, which an endless supply of gas can make huge": "0.51 [CoCl2]2(g) + 2.9 SiH3N(CH3)2(g) → CoSi2(s) + 0.16 SiHCl3(g) + 2.3 CH3NCH2(g) + 0.75 SiCl2(g) + 0.12 C2H4(g) + 0.17 C2H2(g) + 0.59 HCN(g) + 6.5 H2(g)", "route": "One closed route along that cycle's net flows, for one unit of CoSi2. Others run beside it, so its net reaction needn't be the balance.", "net": {"reaction": "1/2 [CoCl2]2(g) + 3 SiH3N(CH3)2(g) → CoSi2(s) + 3 CH3NCH2(g) + SiCl2(g) + 6 H2(g)", "electronic energy, and free energy at 200, 300 and 400 °C with each gas at 1 bar, in eV": {"rev-vdW-DF2": [1.74, -2.68, -3.44, -4.22], "r²SCAN+rVV10": [3.17, -1.25, -2.01, -2.79], "optB88-vdW": [2.16, -2.27, -3.03, -3.81], "RPBE": [1.83, -2.6, -3.36, -4.14]}, "agreement": "The functionals agree on the sign at 300 °C, where they differ by up to 1.43 eV, or 48% of its mean size.", "by_other_methods": {"about": "Enthalpy at 298 K, partly from measurement. The gases and the solid's free atoms are in each method, in Gaussians, with rev-vdW-DF2's vibrations. The atoms condense by their elements' measured enthalpies of sublimation (CRC Handbook, 2000), and a compound forms from its elements in rev-vdW-DF2. It has no spin–orbit coupling, whose lowering of a heavy atom would put deposition further downhill. No rate or simulation uses it. Against the tabulated enthalpies of 12 reductions of gaseous halides and oxides by H₂, the mean absolute error was 0.46 eV (20% of the mean size) in ωB97M-V, 0.55 (23%) in ωB97M(2) and 0.35 (15%) in CCSD(T). So ωB97M-V missed our pass mark (0.5 eV and 15%). On the 26 reactions by which the slabs' methods were checked, the mean absolute error was 0.72 eV (21% of the mean size) in ωB97M-V, 0.85 (25%) in ωB97M(2) and 0.32 (9.4%) in CCSD(T). On the 3 that burn ligands, the mean absolute error was 1.68 eV (2.7% of the mean size) in ωB97M-V, 1.68 (2.7%) in ωB97M(2) and 0.32 (2.1%) in CCSD(T) (on the 1 that gave a value). No scored case had Rh or Ir. The double hybrid ωB97M(2) can break down on Ni and Co complexes: it gives 4.0 eV for Ni(CO)4 → Ni + 4 CO, over twice CCSD(T)'s 1.9. No scored case had Co.", "enthalpy_at_25_°C_eV": {"ωB97M-V": 2.15, "ωB97M(2)": 2.28}}}, "doses": [{"dose": "CoCl2", "sum": "1/2 [CoCl2]2(g) + 2 Si* → CoSi(s) + SiCl2(g)", "steps": [{"step": "[CoCl2]2(g) → 2 CoCl2*", "times": "1/2", "rev-vdW-DF2": [-6.4, 0.0, 3.7, 3.6, 3.3], "r²SCAN+rVV10": [-5.46, 0.0, 3.7, 3.5, 2.7], "optB88-vdW": [-6.22, 0.0, 3.7, 3.6, 3.1], "RPBE": [-4.17, 0.0, 3.1, 1.4, 0.1]}, {"step": "CoCl2* + Si* → CoCl* + SiCl*", "note": "Its top is the highest of several saddles.", "rev-vdW-DF2": [0.44, 0.44, 8.8, 9.7, 10.3], "r²SCAN+rVV10": [0.62, 0.62, 6.9, 8.1, 9.0], "optB88-vdW": [0.41, 0.41, 9.0, 9.9, 10.5], "RPBE": [0.32, 0.32, 10.1, 10.8, 11.3], "bonds_at_the_saddle": "Co–Cl 3.08 Å, Cl–Si 2.11 Å", "log10_prefactor": 13.5}, {"step": "CoCl* → Co* + Cl*", "rev-vdW-DF2": [0.78, 0.8, 4.3, 5.8, 6.8], "r²SCAN+rVV10": [0.9, 0.92, 3.1, 4.7, 5.9], "optB88-vdW": [0.78, 0.79, 4.4, 5.8, 6.9], "RPBE": [0.73, 0.74, 4.9, 6.3, 7.2], "bonds_at_the_saddle": "Co–Cl 3.19 Å", "log10_prefactor": 12.8}, {"step": "SiCl* + Cl* → SiCl2*", "rev-vdW-DF2": [0.06, 0.29, 9.2, 9.8, 10.2], "r²SCAN+rVV10": [-0.01, 0.22, 10.1, 10.5, 10.8], "optB88-vdW": [0.06, 0.28, 9.3, 9.9, 10.2], "RPBE": [0.01, 0.2, 10.2, 10.6, 10.9], "bonds_at_the_saddle": "Cl–Si 3.58 Å", "log10_prefactor": 12.4}, {"step": "SiCl2* → SiCl2(g)", "rev-vdW-DF2": [2.42, 2.42, -7.8, -3.5, -0.5], "r²SCAN+rVV10": [2.89, 2.89, -12.8, -7.6, -4.0], "optB88-vdW": [2.29, 2.29, -6.4, -2.4, 0.5], "RPBE": [1.55, 1.55, 1.5, 4.1, 6.0], "log10_prefactor": 17.8}, {"step": "Co* → Co(s)", "note": "r²SCAN+rVV10's energy is left out, since the adatom's borrowed change with spin wouldn't cancel against the solid's own. That functional's simulation still uses it.", "reaction_energy_eV": {"rev-vdW-DF2": -1.12, "optB88-vdW": -1.08, "RPBE": -0.96}}, {"step": "1/2 Co(s) + Si* → 1/2 CoSi2(s)", "times": "2", "reaction_energy_eV": {"rev-vdW-DF2": -0.59, "r²SCAN+rVV10": -0.55, "optB88-vdW": -0.58, "RPBE": -0.57}}, {"step": "CoSi2(s) → CoSi(s) + Si*", "reaction_energy_eV": {"rev-vdW-DF2": 0.09, "r²SCAN+rVV10": 0.16, "optB88-vdW": 0.17, "RPBE": 0.09}}]}, {"dose": "SiH3N(CH3)2", "sum": "CoSi(s) + 3 SiH3N(CH3)2(g) → CoSi2(s) + 3 CH3NCH2(g) + 6 H2(g) + 2 Si*", "steps": [{"step": "SiH3N(CH3)2(g) → SiH3N(CH3)2*", "times": "3", "rev-vdW-DF2": [-2.05, 0.0, 5.0, 4.9, 4.9], "r²SCAN+rVV10": [-2.34, 0.0, 5.0, 4.9, 4.9], "optB88-vdW": [-1.97, 0.0, 5.0, 4.9, 4.9], "RPBE": [-0.81, 0.0, 5.0, 4.9, 4.9]}, {"step": "SiH3N(CH3)2* → SiH2N(CH3)2* + H*, with no saddle by assumption", "times": "3", "note": "Many starts of SiH3N(CH3)2* fell apart as they relaxed on the learned potential PET-MAD, so the simulation lets it split and rejoin with no saddle, beside any path that has one. DFT didn't test that.", "reaction_energy_eV": {"rev-vdW-DF2": -0.26, "r²SCAN+rVV10": -0.38, "optB88-vdW": -0.12, "RPBE": -0.17}}, {"step": "SiH2N(CH3)2* → SiHN(CH3)2* + H*", "times": "3", "rev-vdW-DF2": [0.32, 0.41, 9.6, 10.3, 10.8], "r²SCAN+rVV10": [0.36, 0.51, 8.4, 9.3, 10.0], "optB88-vdW": [0.31, 0.39, 9.8, 10.4, 10.9], "RPBE": [0.28, 0.33, 10.4, 11.0, 11.4], "bonds_at_the_saddle": "Si–H 2.36 Å", "log10_prefactor": 13.9}, {"step": "SiHN(CH3)2* → SiN(CH3)2* + H*", "times": "3", "rev-vdW-DF2": [0.36, 0.36, 9.7, 10.4, 10.9], "r²SCAN+rVV10": [0.51, 0.51, 8.1, 9.1, 9.8], "optB88-vdW": [0.37, 0.38, 9.6, 10.4, 10.9], "RPBE": [0.31, 0.31, 10.2, 10.9, 11.3], "bonds_at_the_saddle": "Si–H 2.42 Å", "log10_prefactor": 13.6}, {"step": "SiN(CH3)2* → N(CH3)2* + Si*", "times": "3", "note": "Its lowest proposed path had no saddle. Any further barrier is the height of a pose on that path over the lowest one.", "rev-vdW-DF2": [-0.2, 0.32, 11.2, 11.8, 12.2], "r²SCAN+rVV10": [-0.23, 0.29, 11.5, 12.0, 12.4], "optB88-vdW": [-0.2, 0.29, 11.5, 12.0, 12.4], "RPBE": [-0.22, 0.28, 11.6, 12.1, 12.5], "log10_prefactor": 14.6}, {"step": "N(CH3)2* → CH3NCH2* + H*", "times": "3", "rev-vdW-DF2": [0.25, 0.79, 5.8, 7.0, 7.9], "r²SCAN+rVV10": [0.19, 0.74, 6.2, 7.4, 8.2], "optB88-vdW": [0.32, 0.9, 4.6, 6.1, 7.1], "RPBE": [0.37, 0.93, 4.3, 5.8, 6.9], "bonds_at_the_saddle": "C–H 1.67 Å", "log10_prefactor": 13.9}, {"step": "CH3NCH2* → CH3NCH2(g)", "times": "3", "rev-vdW-DF2": [1.88, 1.88, -1.0, 2.3, 4.6], "r²SCAN+rVV10": [2.12, 2.12, -3.5, 0.2, 2.8], "optB88-vdW": [1.84, 1.84, -0.6, 2.6, 4.9], "RPBE": [0.9, 0.9, 9.4, 10.9, 11.9], "log10_prefactor": 18.8}, {"step": "CoSi(s) + Si* → CoSi2(s)", "reaction_energy_eV": {"rev-vdW-DF2": -0.09, "r²SCAN+rVV10": -0.16, "optB88-vdW": -0.17, "RPBE": -0.09}}, {"step": "2 H* → H2*", "times": "6", "rev-vdW-DF2": [-0.21, 0.22, 11.6, 12.0, 12.3], "r²SCAN+rVV10": [-0.26, 0.16, 12.2, 12.5, 12.7], "optB88-vdW": [-0.2, 0.26, 11.1, 11.6, 11.9], "RPBE": [-0.21, 0.26, 11.1, 11.6, 11.9], "bonds_at_the_saddle": "H–H 1.97 Å", "log10_prefactor": 13.9}, {"step": "H2* → H2(g)", "times": "6", "rev-vdW-DF2": [0.66, 0.66, 8.5, 9.6, 10.3], "r²SCAN+rVV10": [0.83, 0.83, 6.6, 8.0, 9.0], "optB88-vdW": [0.59, 0.59, 9.2, 10.2, 10.8], "RPBE": [0.44, 0.44, 10.8, 11.5, 11.9], "log10_prefactor": 15.3}]}]}, "competing_reactions": {"fastest_steps_of_each_reactant_and_ligand": {"CoCl2*": [{"step": "CoCl2* + Si* → CoCl* + SiCl*", "values": "as above"}, {"step": "CoCl2* → CoCl* + Cl*", "rev-vdW-DF2": [0.47, 0.65, 6.1, 7.3, 8.1], "r²SCAN+rVV10": [0.59, 0.76, 4.9, 6.3, 7.3], "optB88-vdW": [0.45, 0.64, 6.2, 7.4, 8.2], "RPBE": [0.29, 0.5, 7.6, 8.5, 9.2], "bonds_at_the_saddle": "Co–Cl 3.15 Å", "log10_prefactor": 13.0}, {"step": "CoCl2* + SiH3* → CoCl* + SiH3Cl*", "rev-vdW-DF2": [0.53, 0.93, 3.3, 5.1, 6.3], "r²SCAN+rVV10": [0.74, 1.13, 1.2, 3.3, 4.8], "optB88-vdW": [0.41, 0.82, 4.5, 6.1, 7.1], "RPBE": [0.33, 0.75, 5.2, 6.7, 7.6], "bonds_at_the_saddle": "Co–Cl 2.72 Å, Cl–Si 2.81 Å", "log10_prefactor": 13.2}, {"step": "CoCl2* → CoCl2(g)", "rev-vdW-DF2": [3.98, 3.98, -23.7, -16.4, -11.4], "r²SCAN+rVV10": [3.44, 3.44, -17.9, -11.7, -7.4], "optB88-vdW": [3.85, 3.85, -22.3, -15.3, -10.5], "RPBE": [2.61, 2.61, -9.1, -4.4, -1.1], "log10_prefactor": 18.5}], "SiH3N(CH3)2*": [{"step": "SiH3N(CH3)2* → SiH2N(CH3)2* + H*", "rev-vdW-DF2": [-0.26, 0.07, 12.8, 12.9, 12.9], "r²SCAN+rVV10": [-0.38, 0.09, 12.6, 12.7, 12.8], "optB88-vdW": [-0.12, 0.09, 12.6, 12.7, 12.8], "RPBE": [-0.17, 0.08, 12.7, 12.8, 12.9], "bonds_at_the_saddle": "Si–H 2.26 Å", "log10_prefactor": 13.5}, {"step": "SiH3N(CH3)2* → N(CH3)2* + SiH3*", "rev-vdW-DF2": [-0.02, 2.3, 4.2, 5.5], "r²SCAN+rVV10": [-0.06, 1.12, 1.3, 3.3, 4.7], "optB88-vdW": [0.06, 1.03, 2.2, 4.1, 5.4], "RPBE": [-0.05, 1.05, 2.0, 3.9, 5.2], "bonds_at_the_saddle": "N–Si 2.64 Å", "log10_prefactor": 13.1}, {"step": "SiH3N(CH3)2* → SiH3N(CH3)2(g)", "rev-vdW-DF2": [2.05, 2.05, -2.8, 0.9, 3.4], "r²SCAN+rVV10": [2.34, 2.34, -5.9, -1.7, 1.3], "optB88-vdW": [1.97, 1.97, -1.9, 1.6, 4.0], "RPBE": [0.81, 0.81, 10.5, 11.8, 12.7], "log10_prefactor": 18.9}]}, "the_precursor_alone": {"about": "One dose and purge of the precursor on the clean face at 400 °C, in rev-vdW-DF2's simulation.", "gases_given_off_less_taken_up_per_nm2": {"[CoCl2]2(g)": -6.5, "SiCl4(g)": 6.0, "CoCl2(g)": -5.8, "Cl2(g)": 1.6, "SiCl2(g)": 1.5}, "left_on_each_nm2": {"CoCl2*": 3.7, "Co*": 0.12, "Cl*": 0.12}, "doubt": "For its gases to leave at 400 °C, the model's crowding has to weaken their binding: Cl2's by at least 1.8 eV. On a real face they may stay, or react in another way.", "one_of_its_routes": "[CoCl2]2(g) → 2 CoCl2*", "steps": [{"step": "[CoCl2]2(g) → 2 CoCl2*", "values": "as above"}]}, "by_thermodynamics": {"about": "Each reactant's most favourable overall reaction by itself or with the film, whatever its rate, among the calculated solids and this network's gases, by rev-vdW-DF2's free energy at 300 °C.", "CoCl2": {"reaction": "4 CoSi(s) + [CoCl2]2(g) → 3 Co2Si(s) + SiCl4(g)", "electronic energy, and free energy at 200, 300 and 400 °C with each gas at 1 bar, in eV": {"rev-vdW-DF2": [-3.64, -3.27, -3.19, -3.11], "r²SCAN+rVV10": [-2.62, -2.24, -2.16, -2.09], "optB88-vdW": [-3.65, -3.27, -3.19, -3.12], "RPBE": [-2.72, -2.35, -2.27, -2.19]}, "agreement": "The functionals agree on the sign at 300 °C, where they differ by up to 1.03 eV, or 38% of its mean size."}, "SiH3N(CH3)2": {"reaction": "SiH3N(CH3)2(g) → 1/4 Si3N4(s) + 1/4 SiC(s) + H2(g) + 7/4 CH4(g)", "electronic energy, and free energy at 200, 300 and 400 °C with each gas at 1 bar, in eV": {"rev-vdW-DF2": [-2.97, -3.84, -4.0, -4.16], "r²SCAN+rVV10": [-3.24, -4.11, -4.27, -4.43], "optB88-vdW": [-3.0, -3.87, -4.04, -4.19], "RPBE": [-2.63, -3.5, -3.66, -3.82]}, "agreement": "The functionals agree on the sign at 300 °C, where they differ by up to 0.61 eV, or 15% of its mean size."}}, "decomposition_in_the_gas": {"method": "Single points in Gaussian bases in our DFT code, on PBE0-D3(BJ) structures, for the single steps that a search with the learned potential OrbMol-v2 found likeliest. Saddles have transition-state theory's rates, and bonds that break without one a ceiling, from rejoining at every collision. The rates are for 10 Pa of the vapour in 100 Pa of N2, and are forward ones alone, so less is lost where the products rejoin. Surfaces, chains and routes of several steps aren't counted, and can be far faster. Against 5 measured rates of silanes' and aluminium alkyls' eliminations at high pressure, the rates were off by a mean factor of 18.1 in ωB97M-V, 19.8 in PBE0-D3(BJ) and 86.0 in r²SCAN-D4. As free-energy barriers, in ωB97M-V, 8 differences between them of over 0.2 eV (0.68 on average) were 29% off, and 100% had the right sign. So ωB97M-V missed our pass mark (tenfold, with differences under 50% off and 85% right in sign). No transition metal's rate was checked, nor the slowing at low pressure. These rates aren't in the simulation.", "CoCl2": {"fastest_at_400_°C": "CoCl2 → CoCl + Cl", "doubts": ["The splitting of Co2Cl4 isn't counted as decomposition. In ωB97M-V, under 0.1% of the formula units in 10 Pa are single CoCl2 at 100 °C, and 99.2% at 400 °C. The total lacks their reactions with each other, and the oligomers' own channels."], "log10 of a ceiling on the calculated channels' forward rate per second at 200, 300 and 400 °C": {"ωB97M-V": [-34.8, -26.1, -20.5], "PBE0-D3(BJ)": [-35.9, -26.8, -21.1], "r²SCAN-D4": [-36.8, -27.6, -21.7], "ωB97M(2)": [-34.3, -25.6, -20.1], "CCSD(T)": [-36.7, -27.6, -21.9]}}, "SiH3N(CH3)2": {"fastest_at_400_°C": "SiH3N(CH3)2 → SiHN(CH3)2 + H2", "log10 of the calculated channels' forward rate per second at 200, 300 and 400 °C": {"ωB97M-V": [-14.8, -9.8, -6.3], "PBE0-D3(BJ)": [-13.4, -8.7, -5.3], "r²SCAN-D4": [-12.9, -8.3, -4.9], "ωB97M(2)": [-15.8, -10.6, -7.0], "CCSD(T)": [-15.0, -10.0, -6.5]}}}}, "simulated_growth": {"about": "Simulated every 25 °C. Growth is the metal's atoms a nm² in the last cycle, and counts from 0.15. It's unlimited, as in chemical vapour deposition, if it's over 30 or if a dose of the precursor by itself still deposits over a quarter as much after 200 to 1,900 s of it, on the shared steps, which lack any traps or routes that this cycle's add. That deposit may then still be changing, by tenfold or more. What one reactant deposits otherwise is named at about that share, and etching is a net loss of the metal. Such rates assume an endless supply of gas. Self-limited growth needn't be saturated, since the cycle may clear the residues that stop a reactant by itself. A window is where growth is self-limited, the metal's share of the deposit is within 9 at.% of the film's, the precursor doesn't go on depositing with its residues, and no foreign solid is named. One is named only if it's favoured at the end of every dose (in unlimited growth, of the precursor's), among the elements and the incomplete set of compounds, nearly all binary, that were calculated. The face also has to hold over one atom a nm² of each of its foreign elements, even if only in whole ligands, so a solid may be favoured within a window too. Of several, the one that gains most for each of its atoms is named, though another may be more stable. Where the cycles swing, and no solid passes that test in all of them, one that passes it in over half of them is named. Wherever growth passed those tests as self-limited, up to five cycles were also run with the precursor's dose 100 times as long, and likewise with that of any co-reactant with Al or Zn. The precursor's part of a deposit is its metal, and that co-reactant's is all the rest. Unless that part was then under 4.5 atoms a nm², or under 7.5 times the usual growth, whole runs followed with the dose 10 and 100 times as long, and one that swings gives its mean. A rise from one length to the next is steep if each usual dose's length adds over 0.15 atoms a nm², and over a quarter of the usual growth. Growth doesn't count as self-limited where that part passes 45 atoms a nm² (80 for the precursor on a metal, with a co-reactant of Si or B, or with one of Al or Zn where the precursor alone deposits under 0.15) with or after a steep rise, even if it then levels off. Where the hundredfold dose gave under 45, but over 13.5 and over 22.5 times the usual growth, a dose 1,000 times as long was run too, which counts only if its own rise is steep. All those runs start from the clean face, which a longer dose can poison sooner, so a rise can be missed. The amounts are given up to 400 °C, and not for the further runs. All four functionals put every checked deposition from a halide, a carbonyl or RuO4 too far uphill, by about half of its enthalpy's mean size, so a lack of growth, or etching, may be false even where they agree.", "doubt": "For this halide the functionals may err downhill. rev-vdW-DF2's enthalpy of 1/2 [CoCl2]2(g) → Co(s) + Cl2(g) at 25 °C is 0.99 eV, 40% under ωB97M-V's 1.66 (which uses the metal's measured sublimation), and optB88-vdW's is near it. So their growth, above all by the precursor alone, may be false or begin too cold. Any metal from the precursor by itself grows at this compound face's rates, though it would soon cover the face, so such growth may be false. In rev-vdW-DF2 CoCl2's dose is over 10,000 times its vapour pressure at 50 to 225 °C, so it would probably just condense there. The model doesn't let it, so any growth there may be false. At 175 to 225 °C in rev-vdW-DF2; 200 °C in r²SCAN+rVV10 the cycles don't settle, but swing, and their mean is given. Such swings need the model's uniform layer, and may not be real. In rev-vdW-DF2 at 225 to 400 °C a dose converts or removes nearly all of the main solid in the one layer within reach, so with a deeper reach it might go on.", "rev-vdW-DF2": {"outcomes": {"50 to 100 °C": "no growth of CoSi", "125 °C": "self-limited growth, off the film's composition, with solid C favoured", "150 °C": "no growth of CoSi, with solid C favoured", "175 to 200 °C": "self-limited growth, off the film's composition, with solid SiC favoured", "225 °C": "self-limited growth, off the film's composition, with solid SiC favoured; a dose converts or removes nearly all of the main solid within reach, so the amounts may depend on that assumed depth", "250 to 350 °C": "self-limited growth, off the film's composition, with solid C favoured; a dose converts or removes nearly all of the main solid within reach, so the amounts may depend on that assumed depth", "375 to 650 °C": "unlimited growth, off the film's composition, with solid C favoured; a dose converts or removes nearly all of the main solid within reach, so the amounts may depend on that assumed depth"}, "°C": [100, 150, 200, 250, 300, 350, 400], "Co in a cycle": [0.049, 1.5, 16, 27, 36], "Si in a cycle": [0.098, 0.043, 3.0, 26, 32, 53, 73], "Co from the precursor alone": [0, 0.017, 0, 0.021, 0.18, 2.0], "atoms a nm² in a cycle with longer doses of CoCl2": {"125 °C": {"times as long": [1, 100], "Co": [0.16, 5.0], "Si": [0.33]}}, "still_changing_in_the_last_cycle": "125 °C", "where_the_layer_swings_from_cycle_to_cycle_so_that_the_last_ones'_mean_is_given": "175 to 225 °C", "at_100_°C_where_the_cycles_give_no_growth": {"left_on_each_nm2": {"CoCl2*": 4.3, "SiCl*": 0.44}, "most_limiting_step": "CoCl* → Co* + Cl*, in the dose and purge of SiH3N(CH3)2. Its barrier on the bare face is 0.80 eV. Made ten times faster both ways, it raises the growth a few cycles later from 0.049 to 0.77, the most of 15 tried that pile up no residue. Over the last 20 of 200 more cycles the mean growth is 0.77 with that haste, and 0.049 without. It makes a bare adatom, which real growth may not need."}}, "r²SCAN+rVV10": {"°C": [100, 150, 200, 250, 300, 350, 400], "Co in a cycle": [0, 12], "Si in a cycle": [0, 23], "Co from the precursor alone": [0, 0, 0.018, 0, 0.0068, 0], "atoms a nm² in a cycle with longer doses of CoCl2": {"200 °C": {"times as long": [1, 100], "Co": [0.43, 4.1], "Si": [0.87, 8.3]}}, "still_changing_in_the_last_cycle": "175 °C", "where_the_layer_swings_from_cycle_to_cycle_so_that_the_last_ones'_mean_is_given": "200 °C", "at_175_°C_where_the_cycles_give_no_growth": {"most_limiting_step": "CoCl* → Co* + Cl*, in the dose and purge of SiH3N(CH3)2. Its barrier on the bare face is 0.92 eV. Made ten times faster both ways, it raises the growth a few cycles later from 0.021 to 0.074, the most of 19 tried that pile up no residue. Over the last 20 of 200 more cycles the mean growth is 0.12 with that haste, and 0.021 without. It makes a bare adatom, which real growth may not need."}}, "optB88-vdW": {"outcomes": {"50 to 75 °C": "no growth of CoSi", "100 to 125 °C": "no growth of CoSi, with solid C favoured", "150 °C": "self-limited growth, off the film's composition, with solid C favoured", "175 to 200 °C": "self-limited growth, off the film's composition, with solid SiC favoured", "225 to 350 °C": "self-limited growth, off the film's composition, with solid C favoured; a dose converts or removes nearly all of the main solid within reach, so the amounts may depend on that assumed depth", "375 to 650 °C": "unlimited growth, off the film's composition, with solid C favoured; a dose converts or removes nearly all of the main solid within reach, so the amounts may depend on that assumed depth"}, "°C": [100, 150, 200, 250, 300, 350, 400], "Co in a cycle": [0.041, 0.38, 9.8, 19, 30], "Si in a cycle": [0.082, 0.76, 20, 26, 37, 59, 61], "Co from the precursor alone": [0, 0.021, 0.009, 0.03, 0.013, 0.12, 0.81], "still_changing_in_the_last_cycle": "100 °C", "earlier_cycles_that_did_grow_where_the_last_doesn't,_if_ten_or_more": {"100 °C": 66, "125 °C": 15}, "at_125_°C_where_the_cycles_give_no_growth": {"left_on_each_nm2": {"CH3NC*": 7.0, "CHNC*": 0.17}, "most_limiting_step": "CoCl* → Co* + Cl*, in the dose and purge of CoCl2. Its barrier on the bare face is 0.79 eV. Made ten times faster both ways, it raises the growth a few cycles later from 0.019 to 0.82, the most of 13 tried that pile up no residue. Over the last 20 of 200 more cycles the mean growth is 0.74 with that haste, and 0.022 without. It makes a bare adatom, which real growth may not need."}}, "RPBE": {"outcomes": {"50 to 75 °C": "no growth of CoSi, with solid C favoured", "100 to 125 °C": "self-limited growth, off the film's composition, with solid C favoured", "150 to 250 °C": "self-limited growth, off the film's composition, with solid C favoured; a dose converts or removes nearly all of the main solid within reach, so the amounts may depend on that assumed depth", "275 to 650 °C": "self-limited growth, off the film's composition; a dose converts or removes nearly all of the main solid within reach, so the amounts may depend on that assumed depth"}, "°C": [100, 150, 200, 250, 300, 350, 400], "Co in a cycle": [0.77, 9.2, 20, 25, 25, 24], "Si in a cycle": [1.5, 18, 26, 39, 49, 50, 48], "Co from the precursor alone": [0, 0.0069, 0.024, 0, 0, 0], "atoms a nm² in a cycle with longer doses of CoCl2": {"100 °C": {"times as long": [1, 100], "Co": [0.77, 3.8, 9.0], "Si": [1.5, 7.7, 18]}}, "still_changing_in_the_last_cycle": "50 °C", "earlier_cycles_that_did_grow_where_the_last_doesn't,_if_ten_or_more": {"50 °C": 61, "75 °C": 15}, "at_75_°C_where_the_cycles_give_no_growth": {"left_on_each_nm2": {"CH3NC*": 7.2}, "most_limiting_step": "CoCl* → Co* + Cl*, in the dose and purge of CoCl2. Its barrier on the bare face is 0.74 eV. Made ten times faster both ways, it raises the growth a few cycles later from 0.039 to 0.58, the most of 13 tried that pile up no residue. Over the last 20 of 200 more cycles the mean growth is 0.55 with that haste, and 0.037 without. It makes a bare adatom, which real growth may not need."}}, "rev-vdW-DF2, if every adsorbate crowds every other": {"50 to 225 °C": "no growth of CoSi", "250 °C": "self-limited growth, off the film's composition", "275 to 400 °C": "self-limited growth, off the film's composition; a dose converts or removes nearly all of the main solid within reach, so the amounts may depend on that assumed depth", "425 °C": "growth, off the film's composition; a dose converts or removes nearly all of the main solid within reach, so the amounts may depend on that assumed depth; the deposit rises steeply with a longer dose of CoCl2, to several layers", "450 to 650 °C": "unlimited growth, off the film's composition; a dose converts or removes nearly all of the main solid within reach, so the amounts may depend on that assumed depth"}, "rev-vdW-DF2, if a metal atom can join or leave the film with one halogen, as at a kink": {"50 °C": "self-limited growth, off the film's composition", "75 °C": "self-limited growth, off the film's composition, with solid C favoured", "100 to 150 °C": "self-limited growth, off the film's composition, with solid C favoured; a dose converts or removes nearly all of the main solid within reach, so the amounts may depend on that assumed depth", "175 °C": "self-limited growth, off the film's composition, with solid C favoured", "200 °C": "no growth of CoSi, with solid C favoured", "225 °C": "self-limited growth, off the film's composition, with solid C favoured", "250 to 275 °C": "self-limited growth, off the film's composition, with solid C favoured; a dose converts or removes nearly all of the main solid within reach, so the amounts may depend on that assumed depth", "300 to 650 °C": "unlimited growth, off the film's composition, with solid C favoured; a dose converts or removes nearly all of the main solid within reach, so the amounts may depend on that assumed depth"}}, "one_simulated_cycle": {"about": "Cycle 100 of rev-vdW-DF2's simulation at 250 °C, on each nm². Only the largest amounts are given.", "doses": [{"dose": "CoCl2", "gases_given_off_less_taken_up": {"[CoCl2]2(g)": -6.7, "SiCl2(g)": 5.8, "CoCl2(g)": 0.15, "SiCl4(g)": 0.074}, "left_after_its_purge": {"SiCl3*": 3.3, "C2*": 2.3, "CoCl2*": 2.3, "CN*": 0.28}, "change_in_solids": {"CoSi(s)": 15, "CoSi2(s)": -5.0, "Co2Si(s)": 0.57}}, {"dose": "SiH3N(CH3)2", "gases_given_off_less_taken_up": {"H2(g)": 86, "SiH3N(CH3)2(g)": -38, "CH3NCH2(g)": 31, "HCN(g)": 7.8, "SiCl2(g)": 4.1, "C2H2(g)": 2.3, "SiHCl3(g)": 2.1}, "left_after_its_purge": {"Si*": 14, "C2*": 2.3, "CN*": 0.31, "Cl*": 0.13}, "change_in_solids": {"CoSi2(s)": 18, "CoSi(s)": -15, "Co2Si(s)": -0.57}}]}, "simulated_window_up_to_400_°C": {"rev-vdW-DF2": "none", "r²SCAN+rVV10": "none", "optB88-vdW": "none", "RPBE": "none", "agreement": "No functional has one.", "rev-vdW-DF2, if every adsorbate crowds every other": "none", "rev-vdW-DF2, if a metal atom can join or leave the film with one halogen, as at a kink": "none", "self-limited growth, without the window's other conditions": {"rev-vdW-DF2": "125 and 175 to 350 °C", "r²SCAN+rVV10": "200 to 400 °C", "optB88-vdW": "150 to 350 °C", "RPBE": "100 to 400 °C"}}}